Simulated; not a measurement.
{"title": "Dissociative adsorption, on bare Pd(111): SiMe₃(NMe₂) dissociates at its bond to NMe₂", "sort": "dissociative adsorption", "process": "Steps of this sort occur in an inhibitor's adsorption for area-selective deposition. These molecules and this surface are one of many combinations that were calculated for comparison, and need not be a working process.", "equation": "SiMe₃(NMe₂) → SiMe₃* + NMe₂*", "notation": "A star marks what is bound to the surface. Me is methyl and NMe₂ is dimethylamido.", "surface": "bare Pd(111)", "molecules": ["SiMe₃(NMe₂), (dimethylamino)trimethylsilane (DMATMS)"], "series": [{"series": "on several surfaces: SiMe₃(NMe₂) dissociates at its bond to NMe₂", "what_changes": "the surface", "here": "bare Pd(111)"}], "method": {"slab": "The slab was cut from the bulk crystal, with 4 atomic layers. The lowest 2 are held at the bulk's places. The cell has r²SCAN+rVV10's own lattice constants. For this record DFT relaxed all but the 32 held atoms of the slab's 64 (Pd₆₄), in a periodic cell of 11.00 by 11.00 Å at 120° (1.05 nm²) that is 25 Å high.", "dft": "Plane-wave PAW DFT in our DFT code, with a cutoff of 510 eV (around which the plane waves fade out), a 3×3 mesh of k-points shifted from Γ by 0.5 and 0.5 of a step, Gaussian smearing of 0.2 eV and a dipole correction. Each gas is one molecule in a box, at the same cutoff. Structures were converged on r²SCAN+rVV10's own forces, to 0.03 eV/Å unless a doubt says otherwise, by our optimiser, in which a learned potential only chooses the next point. Each energy is then a single point with a search for lower electronic states, magnetic ones included. That search keeps the metal's magnetic order.", "search": "Paths were searched with the potential PET-MAD (PET-MAD-S 1.6, learned from r²SCAN without spin), with D3(BJ) added. From 3 choices of reacting atoms it relaxed 202 poses with the bonds half made, tried to climb from 35 of them to saddles, and drove the bonds from 20 other starts, and found 13 paths, repeats included. The choices were of these sorts: over one Pd atom; with the molecule's Si brought to a Pd atom bonded to nine Pd, and its N to a Pd atom bonded to nine Pd; with only the ligand brought to a Pd atom bonded to nine Pd. A second learned potential made 151 further searches for saddles and relaxed 200 poses of the adsorbed gas. 5 of the lowest paths were then tried in DFT. The record gives one that runs downhill from the gas if there is one, and otherwise the lowest, preferring those without side reactions. Each saddle has a negative curvature in DFT, and was followed down on both sides. A lower path, or another reaction altogether, may exist. Any barrier between the gas and the path's start wasn't searched for in DFT.", "zero_point_terms": "They are harmonic, from the vibrations of 9 atoms at and around the reacting bonds, with all the others held. Each is for r²SCAN+rVV10's own states, and needn't suit a method whose value is between others. None is given for a value whose free molecule isn't wholly among those atoms. "}, "known_errors": ["This sort of step missed our check against measurements. Against 10 barriers from the gas to the dissociation of H₂, CH₄ and NH₃ on elemental metals, derived from experiments, r²SCAN+rVV10 was off by 0.34 eV on average (55% of their mean size), and too low in 9. Of 24 differences over 0.3 eV between those cases, r²SCAN+rVV10 had the right sign in 24, and was off by 0.26 eV (35%) on average. Most of the references are for a rigid face, where ours relaxes. That of H₂ on Ru is on the way in from the gas, where ours is a later saddle. No precursor was checked.", "In 97 random steps of this kind, searched with one potential, a second search with twice the tries found a path more than 0.1 eV lower, or one with no barrier, in 16, where barriers averaged 0.9 eV. Three slower ones hadn't ended, and neither search can find a mechanism that wasn't among its routes.", "On our structures, mostly of non-metals, VASP's single points repeated 133 of r²SCAN+rVV10's barriers to 0.008 eV on average (1% of their mean size), and 159 reaction energies to 0.012 eV (1%). A finer k-mesh moved such values by under 0.01 eV on average (under 1%), and by 0.17 eV at most.", "Energies are electronic ones, extrapolated to no smearing, with no zero-point, thermal or entropy terms and no spin–orbit coupling. They hold for this slab and coverage, and the slab's size wasn't varied for this case."], "doubts": ["Some of these results are doubtful; see the notes after them."], "reacting_bonds": {"site_and_mechanism": "with the molecule's Si brought to a Pd atom bonded to nine Pd, and its N to a Pd atom bonded to nine Pd", "bonds_to_break": ["Si65–N79"], "pairs_that_the_search_drew_together": ["Si65–Pd53", "N79–Pd52"]}, "outcome": "One saddle was found on the path.", "values": [{"quantity": "barrier", "definition": "The energy of the saddle less that of the path's start.", "eV": {"r²SCAN+rVV10": 1.23, "rev-vdW-DF2": 1.14, "RPBE": 1.44}, "agreement": "The slab's 2 methods with dispersion span 0.09 eV, or 7% of r²SCAN+rVV10's value.", "zero_point_term_to_add_eV": {"r²SCAN+rVV10": -0.04}}, {"quantity": "saddle's energy from the gas", "definition": "The energy of the saddle less that of the reactants apart. It's negative where the saddle lies below the gas's level.", "eV": {"r²SCAN+rVV10": -0.28, "rev-vdW-DF2": -0.03, "RPBE": 2.03}}, {"quantity": "reverse barrier", "definition": "The energy of the saddle less that of the path's end.", "eV": {"r²SCAN+rVV10": 0.66, "rev-vdW-DF2": 0.62, "RPBE": 0.74}, "agreement": "The slab's 2 methods with dispersion span 0.04 eV, or 6% of r²SCAN+rVV10's value.", "zero_point_term_to_add_eV": {"r²SCAN+rVV10": 0.0}}, {"quantity": "largest rise", "definition": "Each method's own largest rise from one state to a later one, between the reactants and the products, among the states that it calculated. In r²SCAN+rVV10 it's from the path's start to the saddle.", "eV": {"r²SCAN+rVV10": 1.23, "rev-vdW-DF2": 1.14, "RPBE": 2.03}, "agreement": "The slab's 2 methods with dispersion span 0.09 eV, or 7% of r²SCAN+rVV10's value.", "zero_point_term_to_add_eV": {"r²SCAN+rVV10": -0.04}}, {"quantity": "adsorption energy", "definition": "The energy of the path's start less that of the reactants apart. It's negative where the gas binds, before it reacts. Only places near the reacting sites were searched.", "eV": {"r²SCAN+rVV10": -1.51, "rev-vdW-DF2": -1.17, "RPBE": 0.58}}, {"quantity": "reaction energy", "definition": "The energy of the path's end less that of the reactants apart. It's negative where the step releases energy. The product is the minimum in which this path ends, and may not be the lowest.", "eV": {"r²SCAN+rVV10": -0.94, "rev-vdW-DF2": -0.65, "RPBE": 1.29}}, {"quantity": "reaction energy to the lowest product found", "definition": "The same equation's energy, to the lowest product of a separate search over sites and conformers, which a learned potential proposed and DFT relaxed. No path to that product was calculated. This case's series take this value. Its route or site, before it relaxed: over one Pd atom. In it Si65 is bonded to C66, C70, C74 and Pd60; N79 is bonded to C78, C80, Pd53 and Pd49.", "eV": {"r²SCAN+rVV10": -1.4, "rev-vdW-DF2": -1.19, "RPBE": 0.76}}], "notes": ["No rate is given, since the barrier or the vibrations that were calculated don't support one.", "In rev-vdW-DF2 the atoms' moments differ much from r²SCAN+rVV10's in the surface before the step, the path's start, the saddle and the path's end.", "In RPBE the atoms' moments differ much from r²SCAN+rVV10's in the surface before the step, the path's start, the saddle and the path's end."], "states": {"about": "All of these are r²SCAN+rVV10's, unless a key names another method. An atom's number is its place in the cell, and a bonded neighbour is any atom within about 1.3 times the sum of the covalent radii, which at a saddle can be a mere contact. Energies count from the surface before the step, with any arriving gas far away. An imaginary wavenumber is from DFT's curvature along a direction that the optimiser's model gave, so its size is a lower limit. Atoms' moments are Hirshfeld's. Where a molecule has no bound empty level, its LUMO is a state of its box. A d band's centre is taken from 10 eV below the Fermi level to 5 eV above. The dipole is the whole cell's, and is positive where its positive end is on top.", "in_order": [{"state": "the surface before the step", "is": "a minimum", "bonded_neighbours_Å": {"Pd52": "9 Pd at 2.75 to 2.76", "Pd53": "9 Pd at 2.75 to 2.76"}, "bader_charges_e": {"Pd52": -0.04, "Pd53": -0.04}, "moments_muB": {"cell": 25.02, "Pd52": 0.33, "Pd53": 0.33}, "work_function_eV": 5.27, "d_band_centres_from_the_fermi_level_eV": {"Pd52": -1.93, "Pd53": -1.94}, "cell's_moment_by_method_muB": {"r²SCAN+rVV10": 25.0, "rev-vdW-DF2": 0.0, "RPBE": 0.0}, "dipole_e_Å": 0.0}, {"state": "the arriving gas", "is": "a molecule of SiC₅H₁₅N", "lengths_Å": {"Si65–N79": 1.73}, "bonded_neighbours_Å": {"Si65": "N79 1.73, C70 1.87, C66 1.87, C74 1.88", "N79": "C80 1.45, C78 1.45, Si65 1.73"}, "bader_charges_e": {"Si65": 3.02, "N79": -1.51}, "homo_lumo_gap_eV": {"r²SCAN+rVV10": 4.76}}, {"state": "the path's start", "is": "a minimum", "energy_eV": -1.51, "lengths_Å": {"Si65–N79": 1.81, "Si65–Pd53": 3.87, "N79–Pd52": 2.31}, "bonded_neighbours_Å": {"Pd52": "N79 2.31, 9 Pd at 2.77 to 2.89", "Pd53": "9 Pd at 2.73 to 2.78", "Si65": "N79 1.81, C74 1.86, C70 1.86, C66 1.88", "N79": "C78 1.48, C80 1.48, Si65 1.81, Pd52 2.31"}, "bader_charges_e": {"Pd52": 0.1, "Pd53": -0.01, "Si65": 2.98, "N79": -1.37, "sum over the atoms from the gas": 0.13}, "moments_muB": {"cell": 24.87, "Pd52": 0.4, "Pd53": 0.31, "Si65": 0.0, "N79": 0.05}, "work_function_eV": 3.95, "dipole_e_Å": 0.76}, {"state": "the saddle", "is": "a saddle", "energy_eV": -0.28, "lengths_Å": {"Si65–N79": 2.33, "Si65–Pd53": 2.41, "N79–Pd52": 2.05}, "imaginary_wavenumber_per_cm": 137, "bonded_neighbours_Å": {"Pd52": "N79 2.05, 9 Pd at 2.69 to 2.83", "Pd53": "Si65 2.41, 9 Pd at 2.69 to 2.92", "Si65": "C74 1.89, C66 1.89, C70 1.95, N79 2.33, Pd53 2.41", "N79": "C78 1.46, C80 1.46, Pd52 2.05, Si65 2.33"}, "bader_charges_e": {"Pd52": 0.19, "Pd53": -0.3, "Si65": 2.61, "N79": -1.03, "sum over the atoms from the gas": 0.24}, "moments_muB": {"cell": 23.3, "Pd52": 0.09, "Pd53": 0.1, "Si65": -0.01, "N79": -0.01}, "work_function_eV": 4.34, "dipole_e_Å": 0.53}, {"state": "the path's end", "is": "a minimum", "energy_eV": -0.94, "lengths_Å": {"Si65–N79": 4.41, "Si65–Pd53": 2.63, "N79–Pd52": 2.0}, "bonded_neighbours_Å": {"Pd52": "N79 2.00, 9 Pd at 2.75 to 2.85", "Pd53": "Si65 2.63, 9 Pd at 2.71 to 2.81", "Si65": "C66 1.89, C74 1.89, C70 1.90, Pd58 2.41, Pd53 2.63", "N79": "C78 1.44, C80 1.44, Pd52 2.00"}, "bader_charges_e": {"Pd52": 0.2, "Pd53": -0.08, "Si65": 2.46, "N79": -0.92, "sum over the atoms from the gas": 0.18}, "moments_muB": {"cell": 22.98, "Pd52": 0.08, "Pd53": 0.17, "Si65": -0.01, "N79": -0.05}, "work_function_eV": 4.37, "dipole_e_Å": 0.52, "other_bonds_since_the_reactants": "Pd58–Si65 formed"}]}, "structures": {"about": "Positions in Å of the reacting groups and the atoms that hold them, with the vacuum along +z. The slab is periodic in its plane, so two bonded atoms may be printed a cell apart. The minima and saddles are r²SCAN+rVV10's.", "the path's start": "Pd52 1.38 3.97 12.93; Pd53 2.76 6.36 12.72; Pd58 4.13 8.74 12.72; Si65 1.35 5.24 16.15; C66 1.57 4.82 17.96; H67 2.57 4.45 18.19; H68 1.42 5.73 18.54; H69 0.84 4.08 18.33; C70 2.79 6.31 15.65; H71 3.10 6.93 16.49; H72 2.51 7.00 14.84; H73 3.67 5.74 15.32; C74 -0.29 6.08 15.92; H75 -0.63 6.09 14.87; H76 -0.21 7.13 16.23; H77 -1.08 5.61 16.51; C78 2.53 2.87 15.57; N79 1.35 3.68 15.22; C80 0.14 2.90 15.54; H81 2.53 1.94 14.97; H82 2.52 2.58 16.63; H83 3.45 3.41 15.35; H84 -0.76 3.44 15.25; H85 0.09 2.66 16.61; H86 0.16 1.95 14.99", "the saddle": "Pd52 1.39 3.98 12.84; Pd53 2.73 6.31 12.94; Pd58 4.14 8.73 12.72; Si65 2.11 6.21 15.27; C66 3.17 5.55 16.69; H67 4.12 5.15 16.33; H68 3.41 6.39 17.35; H69 2.67 4.78 17.28; C70 2.82 8.03 15.33; H71 2.68 8.34 16.38; H72 2.27 8.78 14.73; H73 3.89 8.11 15.11; C74 0.32 6.57 15.78; H75 -0.44 6.30 15.03; H76 0.22 7.64 15.95; H77 0.06 6.04 16.70; C78 2.57 3.03 15.28; N79 1.54 3.98 14.88; C80 0.28 3.54 15.47; H81 2.39 2.03 14.85; H82 2.57 2.90 16.37; H83 3.57 3.37 14.97; H84 -0.55 4.15 15.13; H85 0.35 3.61 16.57; H86 0.07 2.49 15.22", "the path's end": "Pd52 1.40 3.95 12.85; Pd53 2.77 6.36 12.79; Pd58 4.13 8.71 12.80; Si65 3.46 7.75 14.91; C66 4.52 6.37 15.63; H67 5.56 6.40 15.28; H68 4.53 6.49 16.72; H69 4.11 5.38 15.40; C70 4.08 9.34 15.74; H71 4.00 9.18 16.83; H72 3.49 10.22 15.48; H73 5.13 9.55 15.51; C74 1.71 7.52 15.59; H75 1.30 6.54 15.34; H76 1.01 8.29 15.26; H77 1.78 7.58 16.69; C78 2.44 2.89 15.32; N79 1.45 3.83 14.85; C80 0.16 3.52 15.41; H81 2.29 1.86 14.90; H82 2.38 2.78 16.41; H83 3.45 3.22 15.05; H84 -0.59 4.25 15.09; H85 0.22 3.54 16.51; H86 -0.20 2.50 15.12"}, "notes_on_the_results": {"doubts": ["r²SCAN+rVV10 makes this slab magnetic, which is probably an artefact of the functional, and an adsorbate that quenches its moments pays for that."]}, "run_times": ["search for the step's paths with the learned potential PET-MAD and D3(BJ) (86 atoms): 3,845 s on 16 vCPUs (AMD EPYC).", "first guesses at the step's saddles with the learned potential PET-MAD and D3(BJ) (86 atoms): 338 s on 16 vCPUs (AMD EPYC).", "searches for saddles and their ends with a learned potential, and not DFT, 3 runs (86 atoms): 16 to 253 s each on one shared H100.", "turning groups about their bonds, with no energies: 3 s on 4 vCPUs (AMD EPYC).", "relaxations with a learned potential, and not DFT, 2 runs (86 atoms): 19 to 64 s each on one shared H100.", "checks of the proposed structures with the learned potential PET-MAD and D3(BJ), 2 runs (86 atoms): 17 to 136 s each on 8 vCPUs (AMD EPYC).", "r²SCAN+rVV10 relaxation in our DFT code, with the learned potential PET-MAD choosing the steps (64 atoms): 382 s on 16 vCPUs (AMD EPYC).", "r²SCAN+rVV10 single point in our DFT code, with a search for lower electronic states (64 atoms): 393 s on 16 vCPUs (AMD EPYC).", "r²SCAN+rVV10 relaxation of a molecule in our DFT code, with the learned potential PET-MAD choosing the steps (22 atoms): 36 s on 8 vCPUs (AMD EPYC).", "r²SCAN+rVV10 single point of a molecule in our DFT code, with a search for lower electronic states (22 atoms): 35 s on 8 vCPUs (AMD EPYC).", "r²SCAN+rVV10 search for saddles and their ends in our DFT code, with the learned potential PET-MAD choosing the steps (86 atoms): 10,634 s on 32 vCPUs (Intel Xeon).", "r²SCAN+rVV10 single point in our DFT code, with a search for lower electronic states, 10 runs (86 atoms): 202 to 676 s each on 32 vCPUs (AMD EPYC, AMD EPYC 9755, Intel Xeon).", "r²SCAN+rVV10 relaxation in our DFT code, with the learned potential PET-MAD choosing the steps, 7 runs (86 atoms): 556 to 1,205 s each on 32 vCPUs (AMD EPYC 9755, Intel Xeon).", "search for the lowest product with the learned potential PET-MAD and D3(BJ) (86 atoms): 350 s on 16 vCPUs (Intel Xeon).", "rev-vdW-DF2 single point in our DFT code, with a search for lower electronic states (86 atoms): 185 s on 32 vCPUs (Intel Xeon).", "RPBE single point in our DFT code, with a search for lower electronic states (86 atoms): 220 s on 32 vCPUs (Intel Xeon).", "rev-vdW-DF2 single point of a molecule in our DFT code, with a search for lower electronic states (22 atoms): 20 s on 8 vCPUs (AMD EPYC).", "RPBE single point of a molecule in our DFT code, with a search for lower electronic states (22 atoms): 12 s on 8 vCPUs (AMD EPYC).", "rev-vdW-DF2 single point in our DFT code, with a search for lower electronic states (64 atoms): 438 s on 16 vCPUs (Intel Xeon).", "RPBE single point in our DFT code, with a search for lower electronic states (64 atoms): 645 s on 16 vCPUs (Intel Xeon).", "rev-vdW-DF2 single points on 3 structures in our DFT code, with a search for lower electronic states (86 atoms): 550 s on 32 vCPUs (Intel Xeon).", "RPBE single points on 3 structures in our DFT code, with a search for lower electronic states (86 atoms): 463 s on 32 vCPUs (AMD EPYC).", "r²SCAN+rVV10 force constants by finite differences in our DFT code, 3 runs (86 atoms): 1,969 to 3,233 s each on 32 vCPUs (Intel Xeon).", "r²SCAN+rVV10 force constants by finite differences in our DFT code (22 atoms): 260 s on 8 vCPUs (AMD EPYC).", "r²SCAN+rVV10 force constants by finite differences in our DFT code (64 atoms): 1,353 s on 16 vCPUs (Intel Xeon)."]}